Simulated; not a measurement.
{"formula": "SnPO3F", "space_group": "P2_1/c", "property": "point defect", "of": {"defect": "O on F's site"}, "method": {"name": "r²SCAN+rVV10 supercell at one k-point, searched from several starting structures in PBEsol, relaxed in VASP, given its energies by single points in our DFT code, corrected for its size, and set against HSE06's band edges", "program": "VASP 6.6.1 for the supercells' structures, with our DFT code for their energies, our DFT code for the band edges and the permittivity, and pydefect 0.10.1 for the correction", "known_error": "This sort of defect wasn't checked systematically, but donors' levels deeper than 0.1 eV were 0.4 eV from measured ones on average, and anion vacancies' 0.6 eV, and localised holes were up to 0.8 eV too deep; formation energies were 0.5 eV off for Schottky and Frenkel pairs, nearly all in halides, and a like calculation of neutral oxygen vacancies was 0.8 eV off. All those tests but the oxygen vacancies' had VASP's energies for the supercells, and not our DFT code's. The cells weren't relaxed again in our DFT code, which would usually change the energies only slightly. A capture's relaxation and emission peak are more sensitive to that."}, "notes": ["Charges from +1 to −1 were calculated, in a supercell of 96 atoms whose images lie 10.3 Å apart. There, at one mean-value k-point, away from Γ, VASP relaxed eleven defect structures with PBEsol, and then, with r²SCAN+rVV10, the best at each charge that the defect held. A relaxation stops, often at its first step in the second functional, once it is predicted to gain under 4 meV more in the first or 8 meV in the second, and that gain is counted. One that runs out of steps may have up to 50 meV left. The size correction (after Kumagai and Oba) uses a static permittivity of 7.8 to 8.9 by axis.", "The remaining notes are on the crystal's structure and ground state.", "The gap in r²SCAN+rVV10 is typically 20 to 30% too narrow, by our tests."], "caution": "Some of these results are doubtful; see the notes after them.", "structure": {"cell": {"a": 4.623, "b": 12.443, "c": 6.099, "beta": 98.1}, "sites": [["Sn", "4e", 0.0289, 0.1249, 0.2655], ["P", "4e", 0.4029, 0.6483, 0.8419], ["O", "4e", 0.2132, 0.7302, 0.7071], ["O", "4e", 0.2401, 0.5752, 0.9829], ["O", "4e", 0.3138, 0.1948, 0.5387], ["F", "4e", 0.4998, 0.5718, 0.6614]], "relaxed_in": "r²SCAN+rVV10", "starting_structure": "a calculated one from the Materials Project"}, "values": {"host_band_gap_eV": 4.45, "stable_charges": [1, 0, -1], "transition_levels": [{"charges": "+1/0", "above_valence_band_eV": null, "below_conduction_band_eV": null}, {"charges": "0/-1", "above_valence_band_eV": 1.57, "below_conduction_band_eV": 2.89, "kind": "hole localised at the defect"}], "formation_energy_with_fermi_level_at_valence_band_top_eV": {"+1": null, "0": 1.32, "-1": 2.88}, "formation_energy_with_fermi_level_in_mid_gap_eV": 0.66, "growth_for_these_energies": {"favours_the_defect": "most", "chemical_potentials_from_elements_at_0_K_eV": {"O": -2.87, "F": -3.42}, "in_equilibrium_with": ["solid SnPO₄ (structure by analogy)"]}, "opposite_growth": {"chemical_potentials_from_elements_at_0_K_eV": {"O": -3.27, "F": -3.47}, "in_equilibrium_with": ["elemental P", "solid SnF₂ from the Materials Project", "solid Sn(PF₆)F (structure by analogy)"], "adds_to_formation_energy_eV": 0.35}, "unpaired_electrons": {"+1": null, "0": 1, "-1": 0}, "capture_of_a_carrier": {"charge_before": 0, "captures": "electron", "zero_phonon_line_eV": 2.89, "relaxation_energy_eV": 1.64, "mean_phonon_energy_meV": 59, "huang_rhys_factor": null, "classical_barrier_to_nonradiative_capture_eV": 0.23, "emission_peak_if_radiative_eV": 1.24, "emission_width_at_300_K_eV": 0.81}}, "ground_state": {"method": "r²SCAN+rVV10", "program": "our DFT code", "energy_above_hull_meV_per_atom": 0, "magnetic_order": "none"}, "notes_on_the_results": {"notes": ["Aligned by the mean electrostatic potential, HSE06's valence-band top lies 0.41 eV below r²SCAN+rVV10's, and its conduction-band bottom 0.37 eV above r²SCAN+rVV10's, whose gap is 3.67 eV with the supercell's settings. These values leave out spin–orbit coupling, which narrows the ground state's gap by 0.02 eV. Unless it is said below, a deep level stays put while those edges move, so its depth changes by that edge's shift.", "The formation energies and levels are from single points in our DFT code with r²SCAN+rVV10, at the same k-point, on the structures that VASP relaxed: the perfect cell's and the defect's at charges of +1, 0 and −1, and also as the trapped hole distorts it. The elements' energies are our DFT code's too, as the chemical potentials are. The structures, the spins, the orbitals that decide which states count and the relaxation that follows a capture are VASP's. So are r²SCAN's own gap and band edges above, and the energy by which the perfect crystal traps a carrier, which therefore compares only roughly with the energies here.", "The level (+1/0) isn't settled, since if the localised hole comes out too deep, it comes out too near the valence band. At the level (0/−1) the hole is localised on a single Sn (one with 3 O neighbours). Its energy is taken from the orbital that it empties, in the distorted cell with that orbital filled, since r²SCAN would spread it out, and moves with the valence-band top from r²SCAN to HSE06.", "At a charge of −1, it has 1 P at 1.50 Å, where F had 1 P at 1.57 Å, and lies 0.3 Å off the site. At a charge of +1, it has 1 P at 1.58 Å and 1 Sn at 2.02 Å, where F had 1 P at 1.57 Å, and lies 0.7 Å off the site, and one Sn atom has moved 1.1 Å towards the defect's site. At a charge of 0 the defect has the localised hole. 56% of its orbital is on one Sn, with 29% in all on four O nearby. The Sn's 3 bonds to O, of 2.18 to 2.25 Å, shorten by between 0.08 and 0.13 Å. The Sn moves 0.36 Å relative to those neighbours.", "At a charge of 0 the defect can capture an electron from the conduction-band bottom, which frees 2.89 eV. The atoms then move, by 8.6 amu^½ Å in mass-weighted distance, and give 1.64 eV to phonons, so the emission peaks at 1.24 eV. Of that relaxation, 0.33 eV is the correction for the cell's size, mostly for the ions' polarisation beyond it. The motion and its forces are only those within the cell. By the forces that set off that motion, the phonons' mean energy is 59 meV, and so the Huang–Rhys factor is 28. That makes the band 0.73 eV wide at half its height in the cold, and 0.81 eV at 300 K. The two states' parabolas cross 0.23 eV up, which is the classical barrier to capture without light. Any error in HSE06's gap passes into these energies. Stiff modes rule the phonons' mean energy, and far softer ones the atoms' motion, so that Huang–Rhys factor can't be trusted. The electron is taken from its band's edge, though by this method it first traps itself in this crystal, by 0.50 eV, which would lower the zero-phonon line by as much. In our tests in GaN, this method's emission peaks were 0.15 to 0.9 eV too low.", "By this method a hole also traps itself in the perfect crystal, by 0.72 eV, so no more than the rest of its depth binds it to the defect.", "F₂ and O₂ are taken as no richer than at 1000 K and 1 bar, and all else is at 0 K. With the Fermi level less than 1.57 eV below the conduction-band bottom its energy is below zero, so it would form until it had pushed the Fermi level back.", "Only the nearest neighbours are listed, so longer bonds may be left out. HSE06 often makes so wide a gap too narrow, by a few tenths of an eV or, in the widest, by over 2 eV, so levels may lie further from one edge or both than is given, and one just inside the true gap may be missed. The edges' error also passes into the formation energies of charged states, and of those with a shallow or localised carrier.", "With two or more holes, this defect may have a lower structure than the search found, since the atoms around it can then bond or move in more ways than were tried. So the values that this is likeliest to change aren't given, and the others are for the structures that were found."]}, "run_times": {"this_property": ["Our DFT code, r²SCAN single point (24 atoms, 24 k-points): 14 s on 4 vCPUs (AMD EPYC).", "Our DFT code, r²SCAN single point (24 atoms, 112 k-points): 11 s on 16 vCPUs (AMD EPYC).", "Our DFT code, r²SCAN single point with band energies, 3 runs (24 atoms): from 7 s (24 k-points, bands at 24 k-points) to 13 s (56 k-points, bands at 4 k-points) on 16 vCPUs (AMD EPYC), summing to 33 s.", "Our DFT code, HSE06 single point with band energies (24 atoms, 18 k-points, bands at 1 k-point): 2.1 min on 16 vCPUs (AMD EPYC).", "Our DFT code, r²SCAN DFPT Γ-point phonons, permittivity and Born charges with their ground state (24 atoms, 24 k-points, further k-points of its own for the field's response): 65 s on 16 vCPUs (AMD EPYC).", "pydefect, finite-size charge corrections, 23 runs: 2 to 5 s each on 4 vCPUs (AMD EPYC), summing to 79 s.", "Our DFT code, r²SCAN+rVV10 single point, 5 runs (96 atoms, 1 k-point): from 26 s to 65 s (spin-polarised) on 4 vCPUs (Intel Xeon), summing to 3.2 min.", "Our DFT code, r²SCAN+rVV10 single point with band energies, 2 runs (24 atoms, 56 k-points): 18 s (bands at 4 k-points) and 24 s (bands at 14 k-points) on 4 vCPUs (Intel Xeon).", "Its runs, timed or not, include those on the perfect crystal, and any on an element, but not those behind its hull of competing phases."]}}